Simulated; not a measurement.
{"formula": "LiAgPb2F6", "space_group": "R-3", "property": "spin–orbit splittings at the band edges", "method": {"name": "r²SCAN with spin–orbit coupling", "program": "dft", "known_error": "In our tests on 11 semiconductors with no atom heavier than tellurium, r²SCAN's split-off energies were typically 5% under the measured ones (in Carrier and Wei, arXiv:cond-mat/0403409), while its gaps are usually too narrow, and its spin splittings have had only one test against measurement (Sakano et al., arXiv:1205.3005)."}, "notes": ["The bands, and so the gap, were made self-consistent with spin–orbit coupling, with no atom moved.", "The crystal has an inversion, which with time reversal keeps every level twofold, so no band's spins are split.", "Coordinates of k are in the reciprocal axes of the conventional cell.", "The remaining notes are on the crystal's structure and ground state.", "r²SCAN puts Cu's and Ag's filled d levels too high, so such a compound's gap is typically 1 to 2 eV too narrow, and can close.", "With spin–orbit coupling a gap in r²SCAN is usually too narrow, so it needn't be nearer the real one than the gap without."], "values": {"r²SCAN_gap_without_the_coupling_eV": 3.66, "r²SCAN_gap_with_the_coupling_eV": 3.35, "valence_top_at": "Γ", "conduction_bottom_at": "zone-boundary point k = (0, 0.5, 1)", "valence_spin_splitting_meV": 0, "valence_spin_splitting_coefficient_α_eV_Å": 0, "conduction_spin_splitting_meV": 0, "conduction_spin_splitting_coefficient_α_eV_Å": 0}, "structure": {"cell": {"a": 6.245, "c": 13.021}, "sites": [["Li", "3a", 0, 0, 0], ["Ag", "3b", 0, 0, 0.5], ["Pb", "6c", 0, 0, 0.2324], ["F", "18f", 0.0329, 0.2672, 0.0961]], "relaxed_in": "r²SCAN", "starting_structure": "a calculated one from the Alexandria database"}, "ground_state": {"method": "r²SCAN", "program": "dft", "energy_above_hull_meV_per_atom": 30, "magnetic_order": "none"}, "notes_on_the_results": {"notes": ["Without the coupling, neither edge is a threefold level that lies clear of the other bands, so no split-off energy is given.", "The remaining notes are on the crystal's structure and ground state.", "The crystal's relaxation began in space group P-1 with 10 atoms in the primitive cell, and ended within 0.03 Å of the higher symmetry of space group R-3."]}, "run_times": {"this_property": ["r²SCAN+SOC single point with band energies (10 atoms, 4×4×4 k-mesh, with a search for the band edges over many further k-points): 10 s on 16 vCPUs (Intel Xeon)."]}}